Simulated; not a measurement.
{"formula": "Al2BiAs", "space_group": "I-42d", "property": "effective masses", "method": {"name": "r²SCAN+rVV10 without spin–orbit coupling or phonons, as the bare bands' conductivity masses, averaged over each edge's carriers at 300 K", "program": "The DFT code and BoltzTraP2 26.3.1", "known_error": "Without spin–orbit coupling, masses in compounds of Tl, Pb, Bi, Po or At can be far off, and in our tests on two lead chalcogenides were about four times the measured ones or more."}, "notes": ["A carrier's mass is the harmonic mean over directions.", "The distance to the next band is the least at one k-point, among the states within 0.1 eV of the edge.", "Spin–orbit coupling on its heavy atoms can change the masses markedly.", "The remaining notes are on the crystal's structure and ground state.", "Without spin–orbit coupling, the gap in r²SCAN+rVV10 of a compound of Pb, Bi or Po can be far wider than the real one, as it is in PbTe and Bi₂Te₃.", "With spin–orbit coupling a gap in r²SCAN+rVV10 is usually too narrow, so it needn't be nearer the real one than the gap without."], "caution": "Some of these results are doubtful; see the notes after them.", "structure": {"cell": {"a": 6.004, "c": 11.914}, "sites": [["Al", "8d", 0.2852, 0.25, 0.125], ["Bi", "4a", 0, 0, 0], ["As", "4b", 0, 0, 0.5]], "relaxed_in": "r²SCAN+rVV10", "starting_structure": "a calculated one from the Alexandria database"}, "values": {"electron_mass_mₑ": 0.23, "electron_masses_by_direction_mₑ": {"in the ab plane": 0.2, "along c": 0.3}, "electron_density_of_states_mass_mₑ": 0.22, "effective_density_of_conduction_states_at_300_K_per_cm3": 2.6e+18, "conduction_bottom_at": "Γ", "distance_to_the_next_conduction_band_eV": 0.0, "hole_mass_mₑ": 0.44, "hole_masses_by_direction_mₑ": {"in the ab plane": 0.51, "along c": 0.34}, "hole_density_of_states_mass_mₑ": 0.59, "effective_density_of_valence_states_at_300_K_per_cm3": 1.1e+19, "valence_top_at": "Γ", "distance_to_the_next_valence_band_eV": 0.04}, "ground_state": {"method": "r²SCAN+rVV10", "program": "dft", "energy_above_hull_meV_per_atom": 44, "magnetic_order": "none"}, "notes_on_the_results": {"notes": ["A check of the slopes at some points suggests that the interpolation makes the electrons about 10% too heavy."]}, "run_times": {"this_property": ["r²SCAN+rVV10 single point with band energies (8 atoms, 75 k-points, bands at 30 k-points): 11 s on 4 vCPUs (Intel Xeon).", "r²SCAN+rVV10 single point with band energies, 5 runs (8 atoms, 75 k-points): from 10 s (bands at 255 k-points) to 15 s (bands at 248 k-points) on 16 vCPUs (AMD EPYC), summing to 59 s.", "BoltzTraP2, band interpolation and Boltzmann transport (8 atoms, 5 bands, 653 irreducible k-points): 20 s on 4 vCPUs (AMD EPYC).", "Together these used 18 vCPU-minutes."]}}